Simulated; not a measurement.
{"series": "added Br (1/2 for each (1×1) cell), on bare B2 (110) faces of the class: metal", "what_changes": "the material, and with it the slab's cell and thickness", "about": "These values are gathered from the members' own records, and the series may have further members that aren't given here. A pair of members is compared in the methods that have both. The methods disagree on it if two put it in opposite orders, each by more than any stated margin, and it's otherwise too close to tell if one is within that margin. Signs are counted likewise. A percentage is null where the mean size is within the margin. Agreement between methods doesn't show that they're right.", "quantities": [{"quantity": "the mean energy of 1/2 Br₂(g) → Br(surface), in eV", "methods_and_checks": ["r²SCAN+rVV10, on the lowest structures that a search on learned potentials and DFT's relaxations found. A mean or a change counts from the starting surface. RPBE and rev-vdW-DF2 are single points on the r²SCAN+rVV10 structures and lattice, and of those only rev-vdW-DF2 has dispersion. The cell keeps the untreated lattice, so a modified layer can be strained. Energies have no zero-point, thermal or spin–orbit terms, and none is a barrier. Against measurements, r²SCAN+rVV10 overbound atoms on metals by a mean 12% of their bonds (28% for halogens), where RPBE erred by 5%, and its shifts of levels were off by 38%. Both missed our marks."], "members": [{"member": "bare NiAl(110), at 4.3 per nm²", "note": "The added atoms lie on the surface, and break none of its back bonds.", "r²SCAN+rVV10": -1.96, "RPBE": -1.23, "rev-vdW-DF2": -1.7}, {"member": "bare RuAl(110), at 4.0 per nm²", "note": "The added atoms lie on the surface, and break none of its back bonds. Its own record lists a doubt.", "r²SCAN+rVV10": -2.42, "RPBE": -1.67, "rev-vdW-DF2": -2.15}], "agreement": {"margin": 0.03, "all methods": {"on_each_member's_sign": {"agree": 2, "disagree": 0}, "on_each_pair's_order": {"agree": 1, "disagree": 0}}, "RPBE against r²SCAN+rVV10": {"on_each_member's_sign": {"agree": 2, "disagree": 0}, "on_each_pair's_order": {"agree": 1, "disagree": 0}, "mean_difference": 0.74, "mean_absolute_difference_as_percent_of_the_mean_size": 33.8, "mean_absolute_difference_in_changes_between_members_as_percent_of_their_mean_size": 4.3}, "rev-vdW-DF2 against r²SCAN+rVV10": {"on_each_member's_sign": {"agree": 2, "disagree": 0}, "on_each_pair's_order": {"agree": 1, "disagree": 0}, "mean_difference": 0.265, "mean_absolute_difference_as_percent_of_the_mean_size": 12.1, "mean_absolute_difference_in_changes_between_members_as_percent_of_their_mean_size": 2.2}}}, {"quantity": "the change of the work function, in eV", "methods_and_checks": ["r²SCAN+rVV10, on the lowest structures that a search on learned potentials and DFT's relaxations found. A mean or a change counts from the starting surface. RPBE and rev-vdW-DF2 are single points on the r²SCAN+rVV10 structures and lattice, and of those only rev-vdW-DF2 has dispersion. The cell keeps the untreated lattice, so a modified layer can be strained. Energies have no zero-point, thermal or spin–orbit terms, and none is a barrier. Against measurements, r²SCAN+rVV10 overbound atoms on metals by a mean 12% of their bonds (28% for halogens), where RPBE erred by 5%, and its shifts of levels were off by 38%. Both missed our marks."], "members": [{"member": "bare NiAl(110), at 4.3 per nm²", "r²SCAN+rVV10": -0.49, "RPBE": -0.43, "rev-vdW-DF2": -0.39}, {"member": "bare RuAl(110), at 4.0 per nm²", "note": "Its own record lists a doubt.", "r²SCAN+rVV10": 0.06, "RPBE": 0.05, "rev-vdW-DF2": -0.01}], "agreement": {"margin": 0.03, "all methods": {"on_each_member's_sign": {"agree": 1, "disagree": 0, "too_close_to_tell": 1}, "on_each_pair's_order": {"agree": 1, "disagree": 0}}, "RPBE against r²SCAN+rVV10": {"on_each_member's_sign": {"agree": 2, "disagree": 0}, "on_each_pair's_order": {"agree": 1, "disagree": 0}, "mean_difference": 0.025, "mean_absolute_difference_as_percent_of_the_mean_size": 12.7, "mean_absolute_difference_in_changes_between_members_as_percent_of_their_mean_size": 12.7}, "rev-vdW-DF2 against r²SCAN+rVV10": {"on_each_member's_sign": {"agree": 1, "disagree": 0, "too_close_to_tell": 1}, "on_each_pair's_order": {"agree": 1, "disagree": 0}, "mean_difference": 0.015, "mean_absolute_difference_as_percent_of_the_mean_size": 30.9, "mean_absolute_difference_in_changes_between_members_as_percent_of_their_mean_size": 30.9}}}]}